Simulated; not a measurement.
{"formula": "BaSb2Xe5F22", "space_group": "Fmmm", "property": "band gap under pressure", "method": {"name": "r²SCAN, from cells of slightly less and more volume with the shape and atoms relaxed, at 0 K", "program": "dft", "known_error": "In our tests of r²SCAN on nine mostly stiff crystals without moments, the gap's dE/d ln V was on average 1.0 eV from the measured one and its dE/dP 7 meV per GPa, though a soft crystal's error per GPa can be many times that."}, "notes": ["The slopes leave out spin–orbit coupling, which can change them.", "The remaining notes are on the crystal's structure and ground state.", "The gap of a halide in r²SCAN is typically 25 to 35% too narrow, by our tests."], "caution": "Some of these results are doubtful; see the notes after them.", "values": {"gap_slope_with_pressure_meV_per_GPa": -80.1, "gap_slope_with_log_volume_eV": 1.39, "least_direct_gap_slope_with_log_volume_eV": null, "hydrostatic_bulk_modulus_GPa": 17.4}, "structure": {"cell": {"a": 12.271, "b": 13.779, "c": 13.706}, "sites": [["Ba", "4a", 0, 0, 0], ["Sb", "8d", 0.25, 0, 0.25], ["Xe", "4b", 0, 0, 0.5], ["Xe", "8c", 0, 0.25, 0.25], ["Xe", "8e", 0.25, 0.25, 0], ["F", "8h", 0, 0.3544, 0], ["F", "16m", 0, 0.1787, 0.1215], ["F", "16n", 0.1227, 0, 0.1704], ["F", "16o", 0.1838, 0.1162, 0], ["F", "32p", 0.1857, 0.0971, 0.3284]], "relaxed_in": "r²SCAN", "starting_structure": "a measured one from the Crystallography Open Database"}, "ground_state": {"method": "r²SCAN", "program": "dft", "energy_above_hull_meV_per_atom": 0, "band_gap_eV": 3.42, "band_gap_with_spin_orbit_eV": 3.32, "magnetic_order": "none"}, "notes_on_the_results": {"notes": ["With 2% less and more volume (steps of 0.02 in ln V), and the shape and atoms relaxed, the pressure changes by +0.37 and −0.32 GPa, which is a bulk modulus of 17.4 GPa. Each 1% of volume changes a by 0.46%, b by 0.34% and c by 0.20%.", "The r²SCAN gap changes by −30 meV when squeezed and by +26 meV when stretched, so dE/d ln V is 1.39 eV and dE/dP is −80.1 meV per GPa.", "The least direct gap changes by −43 meV when squeezed and by +9 meV when stretched. Those make no single slope. The squeezed side alone gives a dE/d ln V of 2.13 eV and the stretched side 0.47, and neither counts as a result.", "In this method a strain lowers the structure's energy, so it is mechanically unstable, and these results are for it with its symmetry kept."]}, "run_times": {"this_property": ["r²SCAN relaxation in a fixed cell, 6 runs (30 atoms, 4×4×4 k-mesh): from 14 s (1 step) to 31 s (4 steps) on 16 vCPUs (AMD EPYC), summing to 2.3 min.", "r²SCAN single point with band energies, 3 runs (30 atoms, 16 k-points, bands at 36 k-points): 17 to 22 s each on 16 vCPUs (AMD EPYC), summing to 57 s.", "Together these used 51 vCPU-minutes."]}}